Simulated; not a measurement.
{"formula": "Cu3AuS2", "space_group": "P1", "property": "spontaneous polarisation and its reversal", "method": {"name": "r²SCAN, by the Berry phase along a path from a relaxed non-polar structure, at 0 K", "program": "The DFT code, with our own scripts for that structure, the path, the branch and the barrier", "known_error": "In our tests on 22 ferroelectric phases, the polarisation at 0 K was typically 28% from the one measured at finite temperature and usually too high, by half or more in all five with barriers under 5 meV per atom. At worst it was 6.6 times the measured one in SrBi₂Ta₂O₉ and 3.5 times in Sn₂P₂S₆, or 1.9 and 2.3 times other published values, which we took up only after seeing those misses. No measurement tests the barrier or the field."}, "notes": ["The polarisation is the change from the reference, a non-polar structure halfway to the reversed crystal, on the one branch that the Berry phase follows over 7 points of a path from there to the crystal, which are interpolated and not relaxed. It is the charge that this route carries, and one that moves other atoms, or turns whole molecules, can give another size or the opposite sign.", "The components add as vectors along the cell's oblique axes, and so aren't projections.", "The reference was relaxed with its symmetry held, and is given with its own axes, origin and order of sites.", "The ideal field comes from the path's steepest slope of the energy against the polarisation, with the whole crystal turning over at once. Real crystals switch at far lower fields, by moving the walls between domains, if they don't break down first.", "The search went on to far references, which take a large shear, or a shift of over 1.2 Å for some atom or 0.56 Å as a root mean square.", "References were sought only in the crystal's primitive cell. An antipolar order that needs a larger cell wasn't tried, and could lie far lower, even below the crystal.", "The values leave out spin–orbit coupling.", "The remaining notes are on the crystal's structure and ground state.", "r²SCAN puts Cu's and Ag's filled d levels too high, so such a compound's gap is typically 0.6 to 1.1 eV too narrow, and can close."], "caution": "Some of these results are doubtful; see the notes after them.", "values": {"spontaneous_polarisation_μC_per_cm2": 18.6, "switching_barrier_upper_bound_meV_per_atom": 55.5, "polar_well_depth_upper_bound_meV_per_atom": 43.4, "ideal_switching_field_upper_bound_MV_per_cm": 119, "its_components_along_the_axes_μC_per_cm2": {"a": 6.2, "b": -18.9, "c": 0.8}, "quanta_between_branches_μC_per_cm2": {"a": 61.2, "b": 69.3, "c": 89.9}, "shifts_along_the_polarisation_Å": {"Cu1": 0.66, "Cu2": -0.24, "Cu3": 1.13, "Au": -0.04, "S1": 0.01, "S2": -0.01}, "reference_band_gap_eV": 0.37, "reference_energy_above_the_crystal_meV_per_atom": 43.4, "reference_structure": {"space_group": "C2/m", "cell": {"a": 5.253, "b": 6.337, "c": 6.051, "beta": 90.87}, "sites": [["Cu", "2a", 0, 0, 0], ["Cu", "4h", 0, 0.2681, 0.5], ["Au", "2b", 0, 0.5, 0], ["S", "4i", 0.224, 0, 0.3072]]}}, "structure": {"cell": {"a": 4.015, "b": 4.547, "c": 5.902, "alpha": 86.36, "beta": 88.67, "gamma": 77.95}, "sites": [["Cu", "1a", 0, 0, 0], ["Cu", "1a", 0.2867, 0.4772, 0.5858], ["Cu", "1a", 0.5649, 0.4271, 0.1937], ["Au", "1a", 0.7389, 0.9255, 0.5813], ["S", "1a", 0.4462, 0.1893, 0.8871], ["S", "1a", 0.992, 0.6392, 0.2781]], "relaxed_in": "r²SCAN", "starting_structure": "a calculated one from the Alexandria database"}, "ground_state": {"method": "r²SCAN", "program": "dft", "energy_above_hull_meV_per_atom": 48, "magnetic_order": "none"}, "notes_on_the_results": {"notes": ["The shifts of the crystal's sites run from the reference to the crystal, and are measured from the mean of the S atoms. The largest shift in any direction is 1.28 Å, of Cu.", "The path has a hump, 58% of the way from the crystal to the reference. It may be far smaller or absent on a better path, and another route could be easier. Without the hump, the barrier would be the reference's own height.", "The path has a gap at every point that was calculated.", "A far one, in space group P-1, lies 226 meV per atom above the crystal. It gives no polarisation, since it has no gap, or one under 0.15 eV, in r²SCAN (whose gaps are usually too narrow)."]}, "run_times": {"this_property": ["r²SCAN relaxation, 8 runs (6 atoms): from 10 s (360 k-points, 2 steps) to 52 s (378 k-points, 19 steps) on 16 vCPUs (AMD EPYC), summing to 2.6 min.", "r²SCAN single point with band energies (6 atoms, 216 k-points, bands at 649 k-points): 12 s on 16 vCPUs (AMD EPYC).", "r²SCAN single point with band energies (6 atoms, 216 k-points, bands at 44 k-points): 16 s on 4 vCPUs (AMD EPYC).", "r²SCAN single point with Berry-phase polarisation, 7 runs (6 atoms, 700 k-points): 14 to 21 s each on 16 vCPUs (AMD EPYC), summing to 1.9 min.", "The learned potential PET-OMat, screening of polarisation-switching paths (6 atoms, 2 paths): 10 s on 4 vCPUs (Intel Xeon).", "r²SCAN single point, 2 runs (6 atoms): 15 s (810 k-points) and 17 s (792 k-points) on 16 vCPUs (AMD EPYC).", "Together these used 86 vCPU-minutes."]}}